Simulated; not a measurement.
{"formula": "CuIn4", "space_group": "I4/mmm", "property": "optical response and colour of a metal", "method": {"name": "r²SCAN", "program": "dft", "known_error": "In our tests on 21 metals, its reflectance near 633 nm missed the measured one by 4 percentage points in the median, but by 19 to 28 in copper, TiN and AuAl₂, and in an earlier test by 38 in VN."}, "notes": ["The spectrum is that of independent particles, without local fields or spin–orbit coupling. The free electrons' damping isn't calculated, but taken as 0.1 eV. The transitions between bands are smeared by 0.1 eV, and their lifetimes, which would smooth peaks and dips, are left out.", "A reflectance is a flat surface's at normal incidence, and the colour is that of its mirror reflection in daylight. They and ε are means over polarisations. The film is free-standing and has that mean ε, and the sunlight is AM1.5G. The sphere is far smaller than the wavelength, and a value for a range is a mean over photon energy.", "r²SCAN puts the filled d bands of Cu too high, so any transitions from them begin too low, in a true metal by some tenths of an eV.", "The lowest plasmon is taken as the first energy at which ε₁ rises through zero with an ε₂ under 2, or under 5 if that zero is sharp. The strongest peak of energy loss can lie far higher. Over 8 eV ε₁ often grazes zero, so the plasmon can be many eV wide, and another zero could have counted. Its energy hasn't been tested against measurement."], "caution": "The crystal's structure or ground state is in some doubt; see the notes after the results.", "values": {"unscreened_plasma_energy_of_free_electrons_eV": 7.48, "least_unscreened_plasma_energy_over_polarisations_eV": 6.72, "polarisation_of_plasmon_and_onset": "across c", "lowest_plasmon_eV": 11.52, "interband_onset_eV": null, "reflectance_percent": {"450 nm": 84, "550 nm": 85, "633 nm": 83, "650 nm": 83}, "permittivity_at_633_nm": {"ε1": -33, "ε2": 22}, "interband_ε2": {"0.5 eV": 92, "0.75 eV": 82, "1 eV": 55, "1.25 eV": 39, "1.5 eV": 47, "2 eV": 20, "3 eV": 5.3, "5 eV": 3.1}, "plasmonic_quality_−ε1/ε2_at_633_nm": 1.5, "colour_CIELAB": {"L*": 94, "a*": -1, "b*": 0, "C*": 1}, "sunlight_absorbed_by_an_opaque_piece_percent": 17, "daylight_through_a_10_nm_film_percent": 16, "width_of_hyperbolic_range_eV": 0.0, "absorption_of_a_small_sphere_in_water_um2_per_um3": {"400 to 700 nm": 6.5, "700 to 1350 nm": 2.0}, "mean_interband_ε2_from_800_to_2500_nm": 61}, "structure": {"cell": {"a": 4.394, "c": 12.302}, "sites": [["Cu", "2a", 0, 0, 0], ["In", "8g", 0, 0.5, 0.1299]], "relaxed_in": "r²SCAN", "starting_structure": "a calculated one, made by putting other elements into a structure from the Materials Project or the Crystallography Open Database and relaxing it with the learned potential PET-OMat"}, "ground_state": {"method": "r²SCAN", "program": "dft", "energy_above_hull_meV_per_atom": 30, "magnetic_order": "none"}, "notes_on_the_results": {"notes": ["The free electrons' plasma energy is 7.48 eV (7.8 across c and 6.7 along c). The plasmon is given for light polarised across c, where the crystal conducts best. With the transitions between bands, the lowest plasmon lies at 11.52 eV, where that polarisation's ε₁ rises through zero and ε₂, with the free electrons' part, is 0.41.", "Up to 8 eV, the mean ε₂ of the transitions between bands has a local peak of 94 at 0.6 eV. For light polarised across c, the ε₂ of the transitions between bands is already over 1 at 0.3 eV, the lowest energy that is looked at, so no onset is given. A clear window, in which it stays under 1 just above the plasmon, is looked for only where the plasmon lies under 5 eV.", "At 633 nm, depending on the polarisation, it reflects 81% across c and 87% along c, a contrast of 6 points.", "The absorption of a small sphere of it in water has no strong, clear peak between 0.5 and 5 eV, but rises to 158 μm² per μm³ by 5 eV. The sphere's plasmon needs ε₁ near −3.5 and a small ε₂.", "The remaining notes are on the crystal's structure and ground state.", "The crystal's relaxation moved far from the starting structure.", "The crystal's relaxation began in space group Ccce with 10 atoms in the primitive cell, and ended within 0.03 Å of the higher symmetry of space group I4/mmm."]}, "run_times": {"this_property": ["r²SCAN single point with independent-particle optics (5 atoms, 512 k-points, 72 bands, k·p interpolation between the k-points): 66 s on 4 vCPUs (Intel Xeon)."]}}